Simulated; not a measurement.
{"formula": "FeTa2O6", "space_group": "P4_2/mnm", "property": "thermal expansion", "method": {"name": "the quasi-harmonic approximation to first order (Grüneisen's relation), by finite displacements in r²SCAN+U", "program": "The DFT code for the forces and stresses, with our own scripts for the phonons and their sums", "known_error": "In our test of r²SCAN on 31 insulators without moments, mostly simple and all bonded in three dimensions, the mean coefficient near 300 K was typically 9% from the measured one, and nine in ten were within 20%, while the seven whose axes were compared, all uniaxial, were typically 1 × 10⁻⁶/K off along an axis and 4 at worst, which a crystal that expands more may exceed."}, "notes": ["The phonons are frozen waves at 2 special wavevectors, in supercells of up to 72 atoms, with the crystal pulled and pushed by up to 0.8%.", "The modes and the stiffness are kept as at 0 K, so above 300 K a real crystal's coefficient usually rises further than these do.", "The full quasi-harmonic approximation, which lets the crystal soften as it swells and here, as a simplification, takes each frequency as a straight line in the strain, tends to overshoot in insulators.", "The listed modes are at the volume of 0 K, and their Grüneisen parameters are for pressure from all sides. A single mode's is less sure than a group's, above all at a low frequency.", "Left out are defects, melting and other changes of phase, and any anharmonicity beyond the modes' shift with strain.", "The spins are held in their order of 0 K at every temperature, so the change of volume as that order is lost, as in Invar, is left out too, as is their heat capacity.", "Heat's excitation of an ion's low-lying d or f levels isn't calculated, so where such levels are unequally filled the axes can be far off.", "A mean coefficient is over the directions, and at one temperature unless a range is named. The bulk moduli are Reuss's bound. Those at 0 and 300 K are the static lattice's at those temperatures' volumes, so they have only the softening that comes from swelling. The modes are grouped by frequency, and their Grüneisen parameters are weighted by heat capacity. Those, the thermal pressures and any compliances are at the volume of 0 K with zero-point motion, and the mean coefficient is the thermal pressure over three times the modulus there.", "Wavevectors q are in the reciprocal axes of the conventional cell.", "The values leave out spin–orbit coupling.", "The remaining notes are on the crystal's structure and ground state.", "In our tests on oxides, the gap in r²SCAN with a U missed measured ones by 0.5 eV on average, and was about as often too wide as too narrow.", "r²SCAN+U can choose the wrong magnetic order, or give one to a crystal that really has none."], "values": {"mean_linear_expansion_at_300_K_1e-6_per_K": 5.0, "expansion_by_axis_at_300_K_1e-6_per_K": {"a": 4.0, "b": 4.0, "c": 7.1}, "thermal_pressure_by_axis_at_300_K_MPa_per_K": {"a": 2.8, "b": 2.8, "c": 3.7}, "compliances_at_0_K_per_TPa": {"S11 + S12": 3.27, "S13": -1.39, "S33": 4.01}, "mean_linear_expansion_by_temperature_1e-6_per_K": {"100 K": 2.1, "200 K": 3.9, "300 K": 5.0, "400 K": 5.6, "500 K": 6.0, "700 K": 6.3, "1000 K": 6.5, "1300 K": 6.6}, "mean_linear_expansion_from_300_to_1000_K_1e-6_per_K": 6.1, "fully_quasi_harmonic_expansion_at_300_K_1e-6_per_K": 5.2, "mean_gruneisen_parameter_at_300_K": 1.12, "mean_frequency_by_third_of_the_modes_cm-1": {"lowest": 143, "middle": 323, "highest": 603}, "gruneisen_parameter_by_third_of_the_modes": {"lowest": 1.2, "middle": 0.8, "highest": 1.4}, "part_of_mean_expansion_by_third_of_the_modes_1e-6_per_K": {"lowest": 2.2, "middle": 1.3, "highest": 1.5}, "thermal_pressure_at_300_K_MPa_per_K": 3.0, "zero_point_swelling_percent_of_volume": 0.53, "volume_at_300_K_Å3_per_atom": 11.73, "density_at_300_K_g_per_cm3": 8.08, "static_bulk_modulus_GPa": 205, "bulk_modulus_at_0_K_GPa": 201, "bulk_modulus_at_300_K_GPa": 199, "heat_capacity_at_constant_pressure_at_300_K_J_per_K_mol_atoms": 19.2, "specific_heat_at_300_K_J_per_g_K": 0.337, "calculated_wavevectors": [{"at": "q = (1/4, 0, 0)", "percent_of_zone": 50.0, "modes_as_cm-1_and_gruneisen_parameter": [[41, 4.8], [44, 1.1], [60, 2.8], [80, 1.3], [94, 1.2], [112, -0.2], [116, 1.1], [122, 0.4], [152, -0.4], [154, -1.2], [158, 0.0], [168, 2.3], [169, 2.5], [199, -1.31], [210, 0.59], [215, 2.03], [225, 0.94], [234, 1.48], [234, 0.7], [236, 1.14], [238, -0.03], [246, 2.05], [249, 1.1], [262, 0.27], [283, -0.17], [293, 1.74], [300, 0.42], [301, -0.01], [359, -0.02], [377, 0.67], [384, 1.95], [400, 1.56], [409, 0.93], [409, 1.64], [412, 1.64], [415, 0.51], [446, 1.62], [453, 1.37], [453, 1.35], [462, 1.56], [526, 1.51], [526, 1.44], [536, 1.39], [540, 1.67], [578, 1.75], [578, 1.54], [613, 1.88], [626, 2.05], [649, 1.21], [654, 1.18], [738, 0.89], [816, 1.08], [849, 1.0], [872, 1.03]]}, {"at": "q = (1/2, 1/4, 0)", "percent_of_zone": 50.0, "modes_as_cm-1_and_gruneisen_parameter": [[41, 4.8], [41, 4.8], [94, -0.1], [94, -0.1], [102, 0.4], [102, 0.4], [115, 0.2], [115, 0.2], [136, -0.3], [136, -0.3], [166, 2.7], [166, 2.7], [190, 1.99], [190, 1.99], [224, 1.12], [224, 1.12], [236, 0.62], [236, 0.62], [246, 0.74], [246, 0.74], [260, 0.17], [260, 0.17], [272, 0.01], [272, 0.01], [289, 0.35], [289, 0.35], [316, 0.53], [316, 0.53], [354, 1.36], [354, 1.36], [360, 0.74], [360, 0.74], [401, 1.46], [401, 1.46], [407, 1.76], [407, 1.76], [448, 1.45], [448, 1.45], [454, 1.46], [454, 1.46], [505, 1.5], [505, 1.5], [533, 1.45], [533, 1.45], [577, 1.76], [577, 1.76], [580, 1.59], [580, 1.59], [652, 1.31], [652, 1.31], [811, 1.03], [811, 1.03], [839, 1.1], [839, 1.1]]}]}, "measured": ["Measured: density 7.9 g/cm³ (tapiolite).", "Measured: density 7.9 g/cm³ (tapiolite, 298 K).", "Measured: volume 11.52 Å³/atom (diffraction).", "Measured: volume 11.58 Å³/atom (diffraction)."], "structure": {"cell": {"a": 4.77, "c": 9.204}, "sites": [["Fe", "2a", 0, 0, 0], ["Ta", "4e", 0, 0, 0.3307], ["O", "4f", 0.3116, 0.3116, 0], ["O", "8j", 0.2932, 0.2932, 0.32]], "relaxed_in": "r²SCAN+U (U = 2.5 eV on Fe)", "starting_structure": "a measured one from the Crystallography Open Database"}, "ground_state": {"method": "r²SCAN+U", "program": "dft", "energy_above_hull_meV_per_atom": 0, "magnetic_order": "antiferromagnetic"}, "notes_on_the_results": {"notes": ["As a check, a set that samples the zone more coarsely (one special wavevector, in a supercell of 72 atoms) gives a mean coefficient of 4.9 × 10⁻⁶/K and a mean Grüneisen parameter of 1.08, both at 300 K. Along an axis the two sets' coefficients differ by up to 0.9 × 10⁻⁶/K. Both sets were chosen by the learned potential PET-OMat, which gives 4.9 × 10⁻⁶/K for the mean coefficient at 300 K, on a structure that the potential relaxed and DFT didn't.", "In the coarser set of wavevectors, the Grüneisen parameters of the groups of modes differ by up to 0.10, and their mean frequencies by up to 1%.", "Modes with a negative Grüneisen parameter cancel 4% of what the rest adds to the mean coefficient. In the coarser set that share is 4%.", "In DFT the crystal has no imaginary mode at the wavevectors that were calculated for these numbers, near the volume that zero-point motion gives it. It is stable throughout the zone in the learned potential PET-OMat, on a structure that the potential relaxed and DFT didn't.", "A separate calculation of its harmonic spectrum, by frozen waves, found no imaginary mode at its own wavevectors."]}, "run_times": {"this_property": ["The learned potential PET-OMat, relaxation, and quasi-harmonic phonons in supercells (18-atom unit cell): 2.9 min on 4 vCPUs (AMD EPYC).", "r²SCAN+U single point, 220 runs (spin-polarised): from 18 s (36 atoms, 60 k-points) to 4.9 min (72 atoms, 36 k-points) on 16 vCPUs, summing to 11 h.", "Together these used 175 vCPU-hours."]}}